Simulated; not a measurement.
{"property": "formation energy and charge levels of a defect in a 2D semiconductor or insulator", "host": "monolayer MoTe₂ (2H)", "formula": "MoTe2", "defect": "Hf on a site of Mo beside a vacancy on a site of Te", "symbol": "Hf_Mo–v_Te", "series": ["Atoms on a site of Mo, beside a vacancy on a site of Te, in monolayer MoTe₂, with what is put in changing", "Monolayers with Hf on the site of a cation beside a vacancy on the site of an anion, with the host changing"], "method": "Plane-wave PAW DFT in our DFT code, on a free-standing monolayer that repeats only in its plane, with no symmetry and no vibrations. r²SCAN+rVV10 made 123 rough relaxations in a cell of 36 sites at one k-point, from different sites, remade bonds, random moves and net spins, and from the lowest neutral shapes among 120 relaxations in the learned potential PET-MAD and in another. r²SCAN+rVV10 relaxed the lowest few at each charge in the main cell of 108 sites at Γ, and HSE06, which has no dispersion here, relaxed the lowest few of those, and each charge's shape at the next. r²SCAN+rVV10 also tried HSE06's lowest. rev-vdW-DF2 relaxed only r²SCAN+rVV10's lowest, or failing that HSE06's. Each of these three functionals has its own lattice, which is held. Forces were brought under 0.025 eV/Å. The charges from −2 to +2 were tried. The screened hybrid is a single point on HSE06's structure. It is r²SCAN with a share of exact exchange that follows the sheet's calculated screening, from 5% at short range to 100% at long range. Spin–orbit coupling is only in the values that name it, which are single points with any moment along the normal. Each listed charge's lowest state in the main cell was tested by our DFT code's search for lower electronic states. A charged cell is corrected to a lone defect by our own form of the dielectric-slab correction (after Komsa and others, Phys. Rev. X 4, 031044), with r²SCAN+rVV10's static polarisabilities and the far atoms' potentials.", "lab_check_and_known_error": "This kind missed its lab check for levels, sites and ionisation energies, and passed it for the type of doping. The levels were measured by tunnelling in Mo and W dichalcogenides on substrates, while these sheets are free, and are themselves uncertain by 0.1 to 0.35 eV. With spin–orbit shifts added, HSE06's one-electron levels missed 21 measured depths by 0.30 eV on average (14% of the gap, against a mark of 10%), mostly by being shallower, and ordered 87% of clearly different pairs rightly. Its charge transition levels missed 12 by 0.29 eV (15%), the screened hybrid's by 0.27 (14%), and both ordered only 55% rightly. HSE06 had the measured type of doping in 24 of 26 cases, and the site, shape or spin in 10 of 14, some of them measured on thicker crystals, and two hosts' ionisation energies missed by 3% on average. Before doubtful measurements were set aside those were 25 of 29, 10 of 15 and, for three hosts, 6%. No formation energy was checked against a measurement. In r²SCAN+rVV10, and mostly in Mo and W dichalcogenides, a cell about twice as large moved formation energies and levels by 0.02 eV on average (under 1% of the mean energy or gap), though a shallow carrier's can move by 0.2. In that functional VASP repeated 49 formation energies to 0.02 eV on average (0.7% of their mean size), and 99 levels to under 0.01 eV (0.3% of the gap). In 59 cases from across this kind, a search with three times the starts found an HSE06 state that was over 0.1 eV lower (4% of a typical gap) at 10 of 195 charges, by up to 0.85 eV, though at none in a Mo or W dichalcogenide.", "definitions": "A defect counts as named while its guests stay near their sites and no other atom leaves its own by most of a bond. Other defects of the same atoms, such as swaps, weren't searched in full. Charge transition levels are thermodynamic, between the lowest shapes and spins found at each charge, and include the weakly screened energy of charging a sheet in vacuum. Of the band gaps, only the screened hybrid's and G₀W₀'s have that energy too, so a level just beyond another method's edge (a negative depth) can be inside a free sheet's gap. The screened hybrid's depths can be a few tenths of an eV too large, as its gap is mostly wider than G₀W₀'s and lacks spin–orbit coupling. A substrate or a dielectric would narrow the gap, and make donors and acceptors shallower. A carrier spreads over the cell if its mean weight on the outer half of the atoms is over 60% of that on all. A charge that is only such a carrier isn't counted, and a method that doesn't hold a charge has no value for its levels. A defect that is positive at mid-gap acts as a donor, and one that is negative as an acceptor, while a neutral one may still be a deep trap. There two charges are given where a level lies within 0.1 eV, and a neutral defect's spread carrier counts as given up. The screening length is 2π times the in-plane polarisability. One-electron levels are Kohn–Sham eigenvalues above that method's valence band, aligned by the far atoms with no charge correction. They're among the ten bands on either side of the last filled one, less those that spread over the cell. Without spin or spin–orbit coupling each holds two electrons. HSE06's solid reservoirs have r²SCAN+rVV10's cells, which are scaled to its own minimum unless they hold layers, chains or molecules. In a limit that is rich in one of the host's elements, the monolayer sets the other's, and no further compound is considered. A method in which the monolayer is unstable against its elements has no such limits. Heights count from the bent sheet, and nearest atoms are in Å from the defect's middle, with z along the normal. Moments are Hirshfeld's. A small v is a vacancy.", "notes": ["Hf_Mo–v_Te(0) has another spin within 0.05 eV in HSE06, so its spin is undecided.", "Hf_Mo–v_Te(0) has opposed moments in HSE06, which favours them, so it may be a broken-symmetry stand-in for the true spin state. Its largest moment is 0.8 μB there, and 0.0 in r²SCAN+rVV10.", "Hf_Mo–v_Te(-2) has opposed moments in HSE06, which favours them, so it may be a broken-symmetry stand-in for the true spin state. Its largest moment is 0.8 μB there, and 0.0 in r²SCAN+rVV10.", "In HSE06 the level to the charge +2 lies well inside the valence band, and isn't listed."], "host_values": {"lattice_constants_Å": {"HSE06": [3.512], "r²SCAN+rVV10": [3.54], "rev-vdW-DF2": [3.538]}, "bonds_in_HSE06_Å": {"Mo–Te": [2.7]}, "band_gap_eV": {"HSE06": 1.57, "screened hybrid": 1.9, "r²SCAN+rVV10": 1.17, "rev-vdW-DF2": 1.11, "r²SCAN+rVV10 with spin–orbit coupling": 1.04, "G₀W₀ from r²SCAN, on HSE06's structure": 1.67}, "valence_band_from_the_vacuum_eV": {"HSE06": -5.22, "screened hybrid": -5.4, "r²SCAN+rVV10": -5.08, "rev-vdW-DF2": -5.08, "r²SCAN+rVV10 with spin–orbit coupling": -4.95}, "static_screening_length_in_r²SCAN+rVV10_Å": 67.6, "carriers_trapped_by_the_perfect_sheet": {"about": "In the same cells and methods, the sheet with no defect was searched for a pair of holes or of electrons that traps itself, from joined atoms and broken bonds, and in HSE06 for a single carrier, from a few distortions. A positive depth means that they are lower trapped than in the band, and a negative one that the state is metastable. No barrier to trapping was calculated, and none of this was checked against a measurement.", "states": [{"carriers": "an electron", "structure_in_HSE06": "No bond is made or broken. The largest moment is 0.78 μB, on Mo.", "transition": "(0/-1)", "below_the_conduction_band_eV": {"HSE06": -0.06, "screened hybrid": 0.02}}, {"carriers": "two electrons", "structure_in_HSE06": "No bond is made or broken. The largest moment is 0.80 μB, on Mo.", "transition": "(0/-2)", "below_the_conduction_band_eV": {"HSE06": -0.33, "screened hybrid": -0.24}}]}, "formation_energy_eV_per_formula_unit": {"HSE06": -1.0, "r²SCAN+rVV10": -0.66, "rev-vdW-DF2": -0.53}}, "formation_energy_when_neutral_eV": {"from hcp Hf, bcc Mo and solid Te (P3_121)": {"HSE06": 1.55, "r²SCAN+rVV10": 1.55, "rev-vdW-DF2": 1.67}, "on the two limits": "They are lower bounds, since a guest's own compounds with the host's elements may form first, which can raise them by several eV.", "Mo-rich, with Hf from hcp Hf": {"HSE06": 1.05, "r²SCAN+rVV10": 1.21, "rev-vdW-DF2": 1.4}, "Te-rich, with Hf from hcp Hf": {"HSE06": 0.55, "r²SCAN+rVV10": 0.88, "rev-vdW-DF2": 1.14}}, "energy_to_part_it_into_its_two_neutral_defects_eV": {"HSE06": 0.35, "r²SCAN+rVV10": 0.28, "rev-vdW-DF2": 0.22}, "charge_with_the_Fermi_level_at_mid_gap": {"HSE06": "-1", "screened hybrid": "-1", "r²SCAN+rVV10": "-1", "rev-vdW-DF2": "-1"}, "charges_stable_within_the_gap": {"HSE06": [1, 0, -1, -2], "screened hybrid": [1, 0, -1, -2]}, "charge_transition_levels": [{"transition": "(+1/0)", "from_the_vacuum_eV": {"HSE06": -4.97, "screened hybrid": -4.91, "r²SCAN+rVV10": -4.97, "rev-vdW-DF2": -5.03, "r²SCAN+rVV10 with spin–orbit coupling": -4.94}, "above_the_valence_band_eV": {"HSE06": 0.25, "screened hybrid": 0.49, "r²SCAN+rVV10": 0.11, "rev-vdW-DF2": 0.05, "r²SCAN+rVV10 with spin–orbit coupling": 0.0}, "below_the_conduction_band_eV": {"HSE06": 1.32, "screened hybrid": 1.41, "r²SCAN+rVV10": 1.07, "rev-vdW-DF2": 1.06, "r²SCAN+rVV10 with spin–orbit coupling": 1.03}}, {"transition": "(0/-1)", "from_the_vacuum_eV": {"HSE06": -4.59, "screened hybrid": -4.86, "r²SCAN+rVV10": -4.63, "rev-vdW-DF2": -4.75, "r²SCAN+rVV10 with spin–orbit coupling": -4.61}, "above_the_valence_band_eV": {"HSE06": 0.63, "screened hybrid": 0.54, "r²SCAN+rVV10": 0.44, "rev-vdW-DF2": 0.33, "r²SCAN+rVV10 with spin–orbit coupling": 0.33}, "below_the_conduction_band_eV": {"HSE06": 0.94, "screened hybrid": 1.36, "r²SCAN+rVV10": 0.73, "rev-vdW-DF2": 0.77, "r²SCAN+rVV10 with spin–orbit coupling": 0.7}}, {"transition": "(-1/-2)", "from_the_vacuum_eV": {"HSE06": -3.93, "screened hybrid": -3.88, "r²SCAN+rVV10": -3.94, "rev-vdW-DF2": -4.02, "r²SCAN+rVV10 with spin–orbit coupling": -3.91}, "above_the_valence_band_eV": {"HSE06": 1.29, "screened hybrid": 1.51, "r²SCAN+rVV10": 1.14, "rev-vdW-DF2": 1.06, "r²SCAN+rVV10 with spin–orbit coupling": 1.03}, "below_the_conduction_band_eV": {"HSE06": 0.28, "screened hybrid": 0.39, "r²SCAN+rVV10": 0.04, "rev-vdW-DF2": 0.05, "r²SCAN+rVV10 with spin–orbit coupling": 0.0}}], "agreement_of_the_methods": "HSE06, r²SCAN+rVV10 and rev-vdW-DF2 agree on the sign of the formation energy from the elements, and span 0.12 eV, or 7% of the largest. HSE06, screened hybrid, r²SCAN+rVV10 and rev-vdW-DF2 agree on its charge at mid-gap. From the vacuum, the 4 functionals' (+1/0) levels span 0.12 eV, or 8% of HSE06's gap. From the vacuum, the 4 functionals' (0/-1) levels span 0.27 eV, or 17% of HSE06's gap. From the vacuum, the 4 functionals' (-1/-2) levels span 0.14 eV, or 9% of HSE06's gap.", "states": [{"charge": 1, "method": "HSE06", "net_spin_μB": 1, "structure": "One Te lies 1.39 Å sideways from a site of Mo, with 2 Mo at 2.56 and 2.87 Å and 1 Hf at 2.79 Å. From it, that site's other neighbours are 4 Te at 3.56 (×2) and 3.66 (×2) Å. One Mo lies in the sheet's middle plane, in a hollow, with 2 Mo at 2.66 Å and 7 Te at 2.71 (×4), 2.87 and 2.90 (×2) Å. One Hf lies 0.32 Å sideways from a site of Mo, with 5 Te at 2.72 (×2), 2.79 and 2.82 (×2) Å and 5 Mo at 3.19, 3.33, 3.39, 3.77 and 3.94 Å. A site of Te is empty. A site of Te is empty.", "largest_moments_μB": ["Mo 0.72", "Mo 0.17", "Mo 0.17", "Mo -0.15", "Mo -0.10", "Mo -0.07", "Mo 0.06"], "Bader_charges_e": ["Te -0.62", "Mo +0.65", "Hf +1.68"], "one_electron_levels_in_the_gap_eV": {"HSE06": ["0.05: up, filled, 66% on Mo, 31% on Te", "0.94: up, empty, 64% on Mo, 32% on Te", "1.14: up, empty, 54% on Mo, 41% on Te, 6% on Hf", "1.28: up, empty, 68% on Mo, 29% on Te", "1.41: up, empty, 66% on Mo, 34% on Te", "1.48: up, empty, 78% on Mo, 22% on Te", "0.75: down, empty, 63% on Mo, 32% on Te, 5% on Hf", "0.97: down, empty, 65% on Mo, 32% on Te", "1.30: down, empty, 70% on Mo, 28% on Te", "1.40: down, empty, 69% on Mo, 31% on Te", "1.48: down, empty, 57% on Mo, 38% on Te, 5% on Hf"], "r²SCAN+rVV10 with spin–orbit coupling": ["0.00: filled", "0.33: empty", "0.49 (×2): empty", "0.64: empty", "0.83 (×2): empty", "0.87 (×2): empty", "0.89: empty", "1.00: empty"]}, "charge_correction_eV": 0.65, "nearest_atoms": ["Te 0.35 0.25 0.00", "Mo -2.17 1.61 0.00", "Hf 0.97 -2.47 0.00", "Mo 2.79 1.02 0.00", "Mo -2.50 4.25 0.00", "Mo -4.63 0.61 0.00", "Te -0.79 3.10 -1.80", "Te -0.79 3.10 1.80", "Te -2.79 -0.33 1.79", "Te -2.79 -0.33 -1.79", "Te 2.70 -3.19 1.97", "Te 2.70 -3.19 -1.97", "Te -1.01 -3.24 1.86", "Te -1.01 -3.24 -1.86", "Te -4.21 2.80 1.69", "Te -4.21 2.80 -1.69", "Mo 2.62 -5.19 0.00", "Mo -0.87 -5.25 0.00", "Mo 4.33 -2.08 0.00", "Te 4.37 -0.10 1.83", "Te 4.37 -0.10 -1.83", "Te 2.67 2.97 1.84", "Te 2.67 2.97 -1.84", "Mo -2.80 -2.38 0.00", "Mo 1.02 4.06 0.00", "Te 0.89 -6.23 1.78", "Te 0.89 -6.23 -1.78"], "next_states_found": [{"higher_by_eV": {"HSE06": 0.34}, "net_spin_μB": 3, "structure": "One Hf lies 0.09 Å along the normal and 0.17 Å sideways from a site of Mo, with 5 Te at 2.77 (×2), 2.80 (×2) and 2.84 Å and 6 Mo at 3.39 (×2), 3.58 (×2) and 3.83 (×2) Å. A site of Te is empty, and around it Mo–Mo is 3.57 Å, against 3.51 Å in the perfect sheet. The two sites are 2.71 Å apart."}]}, {"charge": 0, "method": "HSE06", "net_spin_μB": 0, "structure": "One Te lies 1.38 Å sideways from a site of Mo, with 2 Mo at 2.56 and 2.86 Å and 1 Hf at 2.78 Å. From it, that site's other neighbours are 4 Te at 3.57 (×2) and 3.63 (×2) Å. One Mo lies in the sheet's middle plane, in a hollow, with 2 Mo at 2.65 Å and 7 Te at 2.71 (×4), 2.86 and 2.90 (×2) Å. One Hf lies 0.32 Å sideways from a site of Mo, with 5 Te at 2.75 (×2) and 2.79 (×3) Å and 4 Mo at 3.26, 3.34, 3.48 and 3.70 Å. A site of Te is empty. A site of Te is empty.", "largest_moments_μB": ["Mo 0.82", "Mo -0.68", "Mo -0.25", "Mo -0.15", "Mo 0.11", "Mo 0.11", "Mo 0.09"], "Bader_charges_e": ["Te -0.62", "Mo +0.66", "Hf +1.69"], "one_electron_levels_in_the_gap_eV": {"HSE06": ["0.22: up, filled, 62% on Mo, 34% on Te", "0.86: up, empty, 68% on Mo, 30% on Te", "1.31: up, empty, 71% on Mo, 28% on Te", "1.43: up, empty, 68% on Mo, 30% on Te", "1.49: up, empty, 57% on Mo, 38% on Te, 5% on Hf", "0.10: down, filled, 64% on Mo, 32% on Te", "1.17 (×2): down, empty, 62% on Mo, 36% on Te", "1.46 (×2): down, empty, 68% on Mo, 31% on Te", "1.49: down, empty, 71% on Mo, 23% on Te, 6% on Hf"], "r²SCAN+rVV10 with spin–orbit coupling": ["0.16 (×2): filled", "0.51 (×2): empty", "0.85 (×2): empty", "0.91 (×4): empty"]}, "nearest_atoms": ["Te 0.36 0.24 0.00", "Mo -2.15 1.63 0.00", "Hf 0.90 -2.48 0.00", "Mo 2.80 1.01 0.00", "Mo -2.48 4.25 0.00", "Mo -4.60 0.61 0.00", "Te -2.75 -0.32 1.79", "Te -2.75 -0.32 -1.79", "Te -0.78 3.10 -1.80", "Te -0.78 3.10 1.81", "Te 2.72 -3.20 -1.93", "Te 2.72 -3.20 1.93", "Te -1.01 -3.27 1.88", "Te -1.01 -3.27 -1.88", "Te -4.20 2.81 -1.68", "Te -4.20 2.81 1.69", "Mo 2.73 -5.18 0.00", "Mo -0.97 -5.26 0.00", "Mo 4.35 -2.06 0.00", "Te 4.38 -0.10 -1.83", "Te 4.38 -0.10 1.83", "Te 2.68 2.97 1.83", "Te 2.68 2.97 -1.83", "Mo -2.80 -2.37 0.00", "Mo 1.03 4.06 0.00", "Te 0.89 -6.19 1.73", "Te 0.89 -6.19 -1.73"], "next_states_found": [{"higher_by_eV": {"HSE06": 0.0}, "net_spin_μB": 2, "structure": "One Te lies in the sheet's middle plane, with 2 Mo at 2.56 and 2.87 Å and 1 Hf at 2.79 Å. One Mo lies in the sheet's middle plane, in a hollow, with 2 Mo at 2.66 Å and 7 Te at 2.71 (×4), 2.87 and 2.90 (×2) Å. One Hf lies 0.34 Å sideways from a site of Mo, with 5 Te at 2.76 (×2) and 2.78 (×3) Å and 4 Mo at 3.26, 3.31, 3.53 and 3.68 Å. A site of Te is empty. A site of Te is empty. A site of Mo is empty, and around it Te–Te is 3.57, 3.59 and 3.96 (×2) Å, against 3.51 and 3.57 Å in the perfect sheet."}, {"higher_by_eV": {"HSE06": 0.05}, "net_spin_μB": 2, "structure": "One Hf lies 0.23 Å sideways from a site of Mo, with 5 Te at 2.81 (×2), 2.83 and 2.87 (×2) Å and 6 Mo at 3.28, 3.42, 3.47, 3.66, 3.76 and 3.83 Å. A site of Te is empty, and around it Mo–Mo is 3.37 Å, against 3.51 Å in the perfect sheet. The two sites are 2.71 Å apart. Its moments are opposed (a broken-symmetry state), so this isn't a true gap between multiplets."}]}, {"charge": -1, "method": "HSE06", "net_spin_μB": 1, "structure": "One Hf lies 0.28 Å sideways from a site of Mo, with 5 Te at 2.79 and 2.85 (×4) Å and 6 Mo at 3.19 (×2), 3.54 (×2) and 3.84 (×2) Å. A site of Te is empty, and around it Mo–Mo is 3.20 Å, against 3.51 Å in the perfect sheet. The two sites are 2.70 Å apart.", "largest_moments_μB": ["Mo 0.55", "Mo 0.55", "Mo -0.09", "Mo -0.09", "Mo 0.06"], "Bader_charges_e": ["Hf +1.61"], "one_electron_levels_in_the_gap_eV": {"HSE06": ["1.37: up, empty, 71% on Mo, 27% on Te", "0.89: down, empty, 63% on Mo, 30% on Te, 7% on Hf"], "r²SCAN+rVV10 with spin–orbit coupling": ["0.39: empty", "0.96: empty"]}, "charge_correction_eV": 0.66, "nearest_atoms": ["Hf 0.00 -0.87 -0.09", "Te 1.78 -2.14 1.76", "Te -1.78 -2.14 1.76", "Mo -1.60 1.89 -0.19", "Mo 1.60 1.89 -0.19", "Te 1.80 -2.21 -1.85", "Te -1.80 -2.21 -1.85", "Te 0.00 0.97 -2.19", "Te 3.33 0.91 1.68", "Te -3.33 0.91 1.68", "Te -1.67 3.82 1.68", "Te 1.67 3.82 1.68", "Mo -3.53 -1.11 -0.07", "Mo 3.53 -1.11 -0.07", "Mo -1.86 -4.24 -0.01", "Mo 1.86 -4.24 -0.01"], "next_states_found": [{"higher_by_eV": {"HSE06": 0.03}, "net_spin_μB": 1, "structure": "One Hf lies 0.12 Å sideways from a site of Mo, with 5 Te at 2.77, 2.79, 2.83 (×2) and 2.85 Å and 6 Mo at 3.42 (×2), 3.57 (×2) and 3.67 (×2) Å. A site of Te is empty, and around it Mo–Mo is 3.43 Å, against 3.51 Å in the perfect sheet. The two sites are 2.71 Å apart. Its moments are opposed (a broken-symmetry state), so this isn't a true gap between multiplets."}, {"higher_by_eV": {"HSE06": 0.14}, "net_spin_μB": 1, "structure": "One Te lies 1.37 Å sideways from a site of Mo, with 2 Mo at 2.57 and 2.85 Å and 1 Hf at 2.76 Å. From it, that site's other neighbours are 4 Te at 3.54 (×2) and 3.62 (×2) Å. One Mo lies in the sheet's middle plane, in a hollow, with 2 Mo at 2.65 Å and 7 Te at 2.70 (×4), 2.85 and 2.90 (×2) Å. One Hf lies 0.30 Å sideways from a site of Mo, with 5 Te at 2.76 (×3) and 2.79 (×2) Å and 4 Mo at 3.28, 3.37, 3.45 and 3.72 Å. A site of Te is empty. A site of Te is empty. Its moments are opposed (a broken-symmetry state), so this isn't a true gap between multiplets."}]}, {"charge": -2, "method": "HSE06", "net_spin_μB": 0, "structure": "One Hf lies 0.15 Å sideways from a site of Mo, with 5 Te at 2.81 (×3) and 2.83 (×2) Å and 6 Mo at 3.37 (×2), 3.54 (×2) and 3.69 (×2) Å. A site of Te is empty, and around it Mo–Mo is 3.32 Å, against 3.51 Å in the perfect sheet. The two sites are 2.71 Å apart.", "largest_moments_μB": ["Mo -0.84", "Mo 0.84", "Mo 0.31", "Mo -0.31", "Mo 0.14", "Mo -0.14"], "Bader_charges_e": ["Hf +1.63"], "one_electron_levels_in_the_gap_eV": {"HSE06": ["0.04: up, filled, 61% on Mo, 31% on Te, 9% on Hf", "0.19 (×2): up, filled, 65% on Mo, 29% on Te, 7% on Hf", "0.04: down, filled, 61% on Mo, 31% on Te, 9% on Hf", "0.19 (×2): down, filled, 65% on Mo, 28% on Te, 7% on Hf"], "r²SCAN+rVV10 with spin–orbit coupling": ["0.06 (×2): filled", "0.18 (×2): filled"]}, "charge_correction_eV": 2.62, "nearest_atoms": ["Hf 0.00 -0.94 0.12", "Te -1.78 -2.07 -1.76", "Te 1.78 -2.07 -1.77", "Mo 1.66 1.99 0.20", "Mo -1.66 1.99 0.20", "Te 1.80 -2.16 1.90", "Te -1.81 -2.15 1.89", "Te 0.00 1.04 2.11", "Te 3.35 0.96 -1.67", "Te -3.35 0.96 -1.67", "Te -1.69 3.90 -1.69", "Te 1.68 3.90 -1.69", "Mo 3.53 -1.07 0.07", "Mo -3.54 -1.07 0.07", "Mo 1.79 -4.15 0.02", "Mo -1.79 -4.16 0.02"], "next_states_found": [{"higher_by_eV": {"HSE06": 0.14}, "net_spin_μB": 2, "structure": "One Hf lies 0.05 Å along the normal and 0.05 Å sideways from a site of Mo, with 5 Te at 2.78 (×3) and 2.80 (×2) Å and 6 Mo at 3.52 (×4) and 3.68 (×2) Å. A site of Te is empty, and around it Mo–Mo is 3.78 Å, against 3.51 Å in the perfect sheet. The two sites are 2.71 Å apart. Its moments are opposed (a broken-symmetry state), so this isn't a true gap between multiplets."}]}], "lowest_neutral_shapes_of_the_search": [{"method": "r²SCAN+rVV10, roughly, in the small cell", "above_the_lowest_eV": 0.0, "net_spin_μB": 0, "structure": "One Te lies 1.39 Å sideways from a site of Mo, with 2 Mo at 2.57 and 2.88 Å and 1 Hf at 2.74 Å. From it, that site's other neighbours are 4 Te at 3.62 Å. One Mo lies in the sheet's middle plane, in a hollow, with 2 Mo at 2.66 Å and 7 Te at 2.71 (×2), 2.73 (×2), 2.88 and 2.94 (×2) Å. One Hf lies 0.31 Å sideways from a site of Mo, with 5 Te at 2.74, 2.76 (×2) and 2.82 (×2) Å and 5 Mo at 3.28, 3.42 (×2), 3.74 and 3.79 Å. A site of Te is empty. A site of Te is empty. Of the host's atoms, these have drawn together: Mo–Mo from 3.54 to 3.16 Å."}, {"method": "r²SCAN+rVV10, roughly, in the small cell", "above_the_lowest_eV": 0.13, "net_spin_μB": 2, "structure": "One Hf lies 0.07 Å along the normal and 0.16 Å sideways from a site of Mo, with 5 Te at 2.75, 2.78, 2.81 (×2) and 2.83 Å and 6 Mo at 3.39, 3.43, 3.50, 3.65, 3.69 and 3.87 Å. A site of Te is empty, and around it Mo–Mo is 3.59 Å, against 3.54 Å in the perfect sheet. The two sites are 2.72 Å apart."}, {"method": "r²SCAN+rVV10, roughly, in the small cell", "above_the_lowest_eV": 0.24, "net_spin_μB": 0, "structure": "One Hf lies 0.11 Å along the normal and 0.40 Å sideways from a site of Mo, with 5 Te at 2.76 (×4) and 2.78 Å and 4 Mo at 3.25 (×2), 3.49 and 3.53 Å. A site of Te is empty, and around it Mo–Mo is 3.87 Å, against 3.54 Å in the perfect sheet. The two sites are 2.71 Å apart."}, {"method": "r²SCAN+rVV10, roughly, in the small cell", "above_the_lowest_eV": 0.35, "net_spin_μB": 2, "structure": "One Te lies 1.75 Å inwards and 0.09 Å sideways from a site of Te, with 2 Mo at 2.55 and 2.60 Å and 1 Hf at 2.77 Å. One Hf lies 0.70 Å sideways from a site of Mo, with 7 Te at 2.74 (×2), 2.78 (×3) and 3.72 (×2) Å and 4 Mo at 3.00, 3.09, 3.49 and 3.64 Å. A site of Te is empty, and around it Mo–Mo is 4.45 Å, against 3.54 Å in the perfect sheet. Of the host's atoms, these have drawn together: Mo–Mo from 3.54 to 3.05 Å, Mo–Mo from 3.54 to 3.07 Å and Mo–Mo from 3.54 to 3.18 Å."}], "run_times": ["r²SCAN+rVV10 single point in our DFT code (36 atoms): 14 s on 4 vCPUs (AMD EPYC).", "r²SCAN+rVV10 rough relaxations of the search, up to eight in turn, in our DFT code, 26 runs (35 atoms): 42 to 3,082 s each on 4 vCPUs (AMD EPYC, Intel Xeon).", "relaxations with a learned potential, and not DFT (35 atoms): 4 s on one shared H100.", "relaxations with the learned potential PET-MAD, and not DFT (35 atoms): 56 s on 16 vCPUs (AMD EPYC).", "r²SCAN+rVV10 single point in our DFT code, 7 runs (107 to 108 atoms): 43 to 143 s each on 16 vCPUs (AMD EPYC, Intel Xeon).", "r²SCAN+rVV10 relaxation in our DFT code, 17 runs (107 atoms): 92 to 1,127 s each on 16 vCPUs (AMD EPYC, Intel Xeon).", "HSE06 single point in our DFT code (108 atoms): 14 s on one H100.", "HSE06 relaxation in our DFT code, 22 runs (107 atoms): 14 to 45 s each on one H100.", "HSE06 search for a lower electronic state in our DFT code, 6 runs (107 atoms): 61 to 86 s each on one H100.", "r²SCAN+rVV10 search for a lower electronic state in our DFT code, 6 runs (107 atoms): 643 to 1,306 s each on 16 vCPUs (AMD EPYC, Intel Xeon).", "screened hybrid single point in our DFT code (108 atoms): 31 s on one H200.", "screened hybrid single point with a search for a lower electronic state in our DFT code, 5 runs (107 atoms): 56 to 183 s each on one H100.", "rev-vdW-DF2 single point in our DFT code (108 atoms): 26 s on 16 vCPUs (AMD EPYC).", "rev-vdW-DF2 relaxation with a search for a lower electronic state in our DFT code, 5 runs (107 atoms): 59 to 327 s each on 16 vCPUs (AMD EPYC, Intel Xeon).", "r²SCAN+rVV10 spin–orbit single point in our DFT code (108 atoms): 15 s on one H200.", "r²SCAN+rVV10 spin–orbit single point with a search for a lower electronic state in our DFT code, 5 runs (107 atoms): 22 to 61 s each on one H100."]}